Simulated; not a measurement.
{"formula": "Cd3SeS2", "space_group": "Fdd2", "property": "point defect", "of": {"defect": "N on Se's site"}, "method": {"name": "HSE06 supercell at one k-point, with the atoms held where r²SCAN+rVV10 left them after a search in PBEsol, and corrected for its size", "program": "VASP 6.6.1, with our DFT code for the band gap and the permittivities, and pydefect 0.10.1 for the correction", "known_error": "Only two deep acceptors' levels were checked, which were 0.06 and 0.13 eV deeper than measured; it binds localised holes less deeply than our study in r²SCAN, by up to 2 eV in the widest gaps."}, "notes": ["Charges from +3 to −1 were calculated, in a supercell of 72 atoms whose images lie 11.9 Å apart. There, at one mean-value k-point, away from Γ, VASP relaxed 15 defect structures with PBEsol, and then, with r²SCAN+rVV10, the best at each charge that the defect held. A relaxation stops, often at its first step in the second functional, once it is predicted to gain under 4 meV more in the first or 8 meV in the second, and that gain is counted. One that runs out of steps may have up to 50 meV left. The size correction (after Kumagai and Oba) uses a static permittivity of 9.3.", "Only the nearest neighbours are listed, so longer bonds may be left out.", "The remaining notes are on the crystal's structure and ground state.", "The gap in r²SCAN+rVV10 is typically 20 to 30% too narrow, by our tests."], "values": {"host_band_gap_eV": 1.89, "stable_charges": [0, -1], "further_charges_may_be_stable": true, "transition_levels": [{"charges": "0/-1", "above_valence_band_eV": 0.43, "below_conduction_band_eV": 1.46}]}, "structure": {"cell": {"a": 8.391, "b": 25.18, "c": 11.857}, "sites": [["Cd", "16b", 0.0003, 0.2462, 0], ["Cd", "16b", 0.007, 0.0815, 0.5045], ["Cd", "16b", 0.0073, 0.4174, 0.5066], ["Se", "16b", 0.0007, 0.3317, 0.1283], ["S", "8a", 0, 0, 0.1292], ["S", "8a", 0, 0, 0.6293], ["S", "16b", 0.0004, 0.1656, 0.1284]], "relaxed_in": "r²SCAN+rVV10", "starting_structure": "a calculated one from the Alexandria database"}, "ground_state": {"method": "r²SCAN+rVV10", "program": "our DFT code", "energy_above_hull_meV_per_atom": 5, "magnetic_order": "none"}, "notes_on_the_results": {"notes": ["VASP then ran HSE06 on three of the defect's structures and on the perfect cell, with the atoms held. Those are the states that were stable in r²SCAN or might become so, and the hybrid hasn't tested any other charge. The valence-band top is the perfect cell's highest level, moved by r²SCAN's step from its k-point to the true top, and the gap of 1.9 eV is HSE06's by our DFT code.", "As the Fermi level rises through the gap, the defect's charge goes from 0 to −1. (0/−1) lies 0.43 eV above the valence-band top and 1.46 eV below the conduction-band bottom. No positive state was found to be stable in the gap (but no starting structure put a second hole into the first one's distortion).", "Counting from the valence-band top, the study from r²SCAN+rVV10's energies, in the same gap, has (0/−1) at 0.46 eV. That study's energy at a charge of 0 isn't plain r²SCAN's, whose self-interaction tends to spread a carrier. The trapped hole's energy is taken from its orbital, as calculated in the same structure without that carrier.", "At a charge of −1, it has 4 Cd at 2.17 Å, where Se had 4 Cd at 2.63 Å. At a charge of 0, with one unpaired electron and 67% of the atoms' spin on one N, it has 4 Cd at 2.21 to 2.26 Å, where Se had 4 Cd at 2.63 Å.", "With self-interaction taken out, the study in r²SCAN traps a hole 0.46 eV from the valence-band top, at a charge of 0. Methods can differ by half an eV or more on such a carrier, even on one structure."]}, "run_times": {"this_property": ["Our DFT code, r²SCAN single point (24 atoms, 25 k-points): 76 s on 4 vCPUs (AMD EPYC).", "Our DFT code, r²SCAN single point (24 atoms, 75 k-points): 25 s on 16 vCPUs (AMD EPYC).", "Our DFT code, r²SCAN single point with band energies (24 atoms, 25 k-points, bands at 33 k-points): 31 s on 16 vCPUs (AMD EPYC).", "Our DFT code, r²SCAN single point with band energies (24 atoms, 25 k-points, bands at 4 k-points): 43 s on 4 vCPUs (AMD EPYC).", "Our DFT code, HSE06 single point (24 atoms, 32 k-points): 5.1 min on 32 vCPUs (AMD EPYC).", "Our DFT code, r²SCAN single point with band energies (24 atoms, 32 k-points, bands at 4 k-points): 32 s on 4 vCPUs (AMD EPYC).", "Our DFT code, r²SCAN DFPT Γ-point phonons, permittivity and Born charges with their ground state (24 atoms, 48 k-points, 160-point k-mesh for the density and further k-points of its own for the field's response): 8.0 min on 16 vCPUs (AMD EPYC).", "pydefect, finite-size charge corrections, 22 runs: 2 to 4 s each on 4 vCPUs, summing to 52 s.", "Its runs, timed or not, include those on the perfect crystal, and the semilocal search for the defect's structures."]}}